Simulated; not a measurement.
{"formula": "CsFePuCl6", "space_group": "C2", "property": "orbital make-up of the electronic states", "method": {"name": "r²SCAN+U (U = 2.5 eV on Fe and 1 eV on Pu), with Löwdin's projections of the states", "program": "dft", "known_error": "We haven't tested it with a U on an f shell, and without a U another choice of orbitals often changes a share by 10 to 60% of itself, and typically moves a centre by 0.1 eV, or by 0.3 for an early metal's d and 0.7 for a metal's p."}, "notes": ["The DFT code projects the states on free atoms' orbitals, made orthogonal by Löwdin's method, and our own script averages over energy, so counts and shares are approximate.", "A shell's centre is the mean energy of the middle 80% of its filled states, over all its element's atoms, and its marks are the means around their 10% and 90% points. Its count includes its share of the bonds, so a formally empty shell has one too.", "Energies are from the valence-band top, and states are counted down to −12 eV, or −17 for Cs 5p, Pu 6d and Cl 3p. A shell may have gaps between its marks, so its centre is a mean and needn't be a level. Weight in a distant band can pull a mark far out, and the centre too.", "The U lowers the filled states of the shell that it acts on and raises the empty ones, so these figures depend on its size.", "In reality the 5f states of Pu are much changed by spin–orbit coupling and by correlation, which are left out, so their figures are only a rough guide.", "The shares of the highest filled and the lowest empty state are means over any states that are degenerate with them. Those within 0.3 eV can differ, since a flatter band nearby can outweigh that state.", "The rest of the states lies in shells that aren't named, such as most elements' outer s, or in no orbital, as between the atoms. Most metals' empty p shells aren't projected on, so their neighbours' counts and shares take in part of that weight.", "The empty d shell of Cs isn't projected on, so the other atoms' shares take in part of that weight.", "The d shell of Pu is wide enough to take in part of the neighbours' states, so its weight in the filled states can be too high.", "These states are calculated without spin–orbit coupling, which would split Cs 5p.", "The remaining notes are on the crystal's structure and ground state.", "In our tests on five chlorides and bromides, the gap in r²SCAN with a U was up to 1.5 eV too narrow.", "With spin–orbit coupling a gap in r²SCAN+U is usually too narrow, so it needn't be nearer the real one than the gap without.", "r²SCAN+U can choose the wrong magnetic order, or give one to a crystal that really has none."], "caution": "The crystal's structure or ground state is in some doubt; see the notes after the results.", "values": {"filled_shells": {"Cs 5p": {"electrons_per_atom": 6.0, "centre_eV": -7.49, "lower_mark_eV": -7.5, "upper_mark_eV": -7.4}, "Fe 3d": {"electrons_per_atom": 6.2, "centre_eV": -3.87, "lower_mark_eV": -5.4, "upper_mark_eV": -0.7}, "Pu 6d": {"electrons_per_atom": 1.7, "centre_eV": null, "lower_mark_eV": null, "upper_mark_eV": -2.4}, "Pu 5f": {"electrons_per_atom": 5.2, "centre_eV": -0.56, "lower_mark_eV": -2.2, "upper_mark_eV": 0.0}, "Cl 3p": {"electrons_per_atom": 5.5, "centre_eV": -2.78, "lower_mark_eV": -4.1, "upper_mark_eV": -1.8}}, "shares_within_0.3_eV_of_the_valence_band_top_percent": {"Pu 5f": 88, "Cl 3p": 7, "Fe 3d": 4, "the rest": 1}, "shares_within_0.3_eV_of_the_conduction_band_bottom_percent": {"Pu 5f": 91, "Cl 3p": 6, "Fe 3d": 1, "the rest": 1}, "shares_of_the_highest_filled_state_percent": {"Pu 5f": 98, "Cl 3p": 2, "the rest": 1}, "shares_of_the_lowest_empty_state_percent": {"Pu 5f": 91, "Cl 3p": 4, "Fe 3d": 2, "Pu 6d": 1, "the rest": 2}, "other_spins_edge_below_the_valence_band_top_eV": 1.28, "other_spins_edge_above_the_conduction_band_bottom_eV": 1.71, "top_and_bottom_have_opposite_spins": false}, "structure": {"cell": {"a": 6.782, "b": 11.94, "c": 7.775, "beta": 91.09}, "sites": [["Cs", "2a", 0, 0, 0], ["Fe", "2b", 0, 0.3363, 0.5], ["Pu", "2b", 0, 0.6633, 0.5], ["Cl", "4c", 0.1309, 0.4894, 0.308], ["Cl", "4c", 0.1638, 0.1935, 0.3059], ["Cl", "4c", 0.2004, 0.8231, 0.3167]], "relaxed_in": "r²SCAN+U (U = 2.5 eV on Fe and 1 eV on Pu)", "starting_structure": "a calculated one from the Alexandria database"}, "ground_state": {"method": "r²SCAN+U", "program": "dft", "energy_above_hull_meV_per_atom": 40, "magnetic_order": "ferrimagnetic", "kind_of_order_is_decided_in_this_method": false}, "notes_on_the_results": {"notes": ["Part of Pu 6d lies far down, among the s bands, which pull its lower mark down to −15.1 eV, and can pull its centre too, which comes out at −6.06 eV, so neither is given as a value.", "The highest energy at which Cs 5p holds most of the states is −7.42 eV, and the next band begins 1.75 eV above that.", "The remaining notes are on the crystal's structure and ground state.", "The crystal's relaxation began in space group P312 with 9 atoms in the primitive cell, and didn't keep that symmetry.", "The ground state's moments on plutonium are the spins alone, without the orbital moments that spin–orbit coupling brings. The real moments on plutonium, and their order, may be quite different, or they may vanish.", "The magnetic order is undecided, since the lowest states are too close to rank with confidence.", "The electrons with a U may settle in several states, and this is the lowest that a search found in this cell. An order of f orbitals can distort a crystal far more here than it really does."]}, "run_times": {"this_property": ["r²SCAN+U single point with density of states (9 atoms, 100 k-points, 700-point k-mesh for the density of states, spin-polarised): 5.3 min on 16 vCPUs (Intel Xeon)."]}}